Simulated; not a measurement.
{"formula": "Zr2CuAs4", "space_group": "P-4m2", "property": "optical response and colour of a metal", "method": {"name": "r²SCAN", "program": "dft", "known_error": "In our tests on 21 metals, its reflectance near 633 nm missed the measured one by 4 percentage points in the median, but by 19 to 28 in copper, TiN and AuAl₂, and in an earlier test by 38 in VN."}, "notes": ["The spectrum is that of independent particles, without local fields or spin–orbit coupling. The free electrons' damping isn't calculated, but taken as 0.1 eV. The transitions between bands are smeared by 0.1 eV, and their lifetimes, which would smooth peaks and dips, are left out.", "A reflectance is a flat surface's at normal incidence, and the colour is that of its mirror reflection in daylight. They and ε are means over polarisations. The film is free-standing and has that mean ε, and the sunlight is AM1.5G. The sphere is far smaller than the wavelength, and a value for a range is a mean over photon energy.", "The lowest plasmon is taken as the first energy at which ε₁ rises through zero with an ε₂ under 2, or under 5 if that zero is sharp. The strongest peak of energy loss can lie far higher. Over 8 eV ε₁ often grazes zero, so the plasmon can be many eV wide, and another zero could have counted. Its energy hasn't been tested against measurement."], "structure": {"cell": {"a": 3.758, "c": 9.193}, "sites": [["Zr", "2g", 0, 0.5, 0.2673], ["Cu", "1a", 0, 0, 0], ["As", "1c", 0.5, 0.5, 0.5], ["As", "1d", 0, 0, 0.5], ["As", "2g", 0, 0.5, 0.8388]], "relaxed_in": "r²SCAN", "starting_structure": "a calculated one from the Alexandria database"}, "values": {"unscreened_plasma_energy_of_free_electrons_eV": 4.72, "least_unscreened_plasma_energy_over_polarisations_eV": 1.75, "polarisation_of_plasmon_and_onset": "across c", "lowest_plasmon_eV": 18.33, "interband_onset_eV": null, "reflectance_percent": {"450 nm": 49, "550 nm": 54, "633 nm": 56, "650 nm": 58}, "permittivity_at_633_nm": {"ε1": -0.22, "ε2": 21}, "interband_ε2": {"0.5 eV": 20, "0.75 eV": 23, "1 eV": 30, "1.25 eV": 29, "1.5 eV": 29, "2 eV": 20, "3 eV": 17, "5 eV": 10}, "plasmonic_quality_−ε1/ε2_at_633_nm": 0.01, "colour_CIELAB": {"L*": 78, "a*": 0, "b*": 5, "C*": 5}, "sunlight_absorbed_by_an_opaque_piece_percent": 43, "daylight_through_a_10_nm_film_percent": 22, "width_of_hyperbolic_range_eV": 0.18, "absorption_of_a_small_sphere_in_water_um2_per_um3": {"400 to 700 nm": 13, "700 to 1350 nm": 4.0}, "mean_interband_ε2_from_800_to_2500_nm": 27}, "ground_state": {"method": "r²SCAN", "program": "dft", "energy_above_hull_meV_per_atom": 23, "magnetic_order": "none"}, "notes_on_the_results": {"notes": ["The free electrons' plasma energy is 4.72 eV (5.6 across c and 1.8 along c). The plasmon is given for light polarised across c, where the crystal conducts best. That polarisation's ε₁ first rises through zero at 2.55 eV, but with an ε₂ of 16 that is too damped to count as a plasmon. The lowest zero that is sharp, or has little loss, is the plasmon at 18.33 eV.", "Up to 8 eV, the mean ε₂ of the transitions between bands has a local peak of 30 at 1.1 eV. For light polarised across c, the ε₂ of the transitions between bands is already over 1 at 0.3 eV, the lowest energy that is looked at, so no onset is given. A clear window, in which it stays under 1 just above the plasmon, is looked for only where the plasmon lies under 5 eV.", "At 633 nm, by axis, ε is −4.9 + 21i across c and 9.1 + 22i along c. Depending on the polarisation, it reflects 59% across c and 51% along c, a contrast of 8 points.", "The absorption of a small sphere of it in water has no strong, clear peak between 0.5 and 5 eV, but rises to 51 μm² per μm³ by 5 eV. The sphere's plasmon needs ε₁ near −3.5 and a small ε₂.", "From 0.47 eV to 0.65 eV the crystal is hyperbolic: ε₁ is negative for one polarisation and positive for another, and in both larger in size than ε₂. The loss matters least at 0.57 eV, where ε is −57 + 39i across c and 23 + 16i along c. Its lower end is set by the positive ε₁, and just beyond it ε is 19 + 19i along c. Its upper end is set by the negative ε₁, and just beyond it ε is −34 + 35i across c."]}, "run_times": {"this_property": ["r²SCAN single point with independent-particle optics (7 atoms, 432 k-points, 102 bands, k·p interpolation between the k-points): 64 s on 4 vCPUs (AMD EPYC)."]}}